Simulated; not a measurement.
{"material": "Sr(111) on Ti-ended Ti₂AlC(0001) (211 MAX structure)", "family": "metal films on conducting carbides and nitrides", "design": {"metal": "Sr(111)", "substrate": "Ti2AlC(0001):Ti"}, "interface": "Sr(111) on Ti-ended Ti₂AlC(0001) (211 MAX structure)", "metal_structure": "fcc", "model": "A clean film on a clean face, at 0 K. It is strained to a common cell with at least six of its atoms to a layer, and never to a smaller one or a multiple of that, even where the two lattices match, so it usually meets the face at many different sites. The work of adhesion is the work to part them, or twice the metal's surface energy if that is less. The contact angle follows from it by the Young–Dupré equation.", "method": "r²SCAN+rVV10 with PAW at 450 eV, in the DFT code. The learned potential PET-MAD searched for the face's reconstruction and the film's placing, and DFT relaxed the lowest that it found, with the ceramic's lower half held and the film's outer layers rigid. There is no dipole correction. Each material's crystal and surface energy, and an insulator's band edges, were calculated once beforehand, and aren't among this design's timed runs.", "check_against_measurements": {"summary": "The work of adhesion was compared with published wetting, mostly read at second hand (Samsonov 1980, Xiao 1996, Nicholas 1998, Frage 2002, and others). Nearly all is of liquid drops, whose works were divided by 0.78, the median ratio of the liquids' measured tensions to the calculated surface energies. Only six pairs on these crystals were scored, too few for a verdict. Changes between Ag, Cu, Co and Ni on TiN were 0.89 J/m² off, against 1.68 for predicting none. The one change of substrate was 2.7 J/m² off, against a single doubtful angle for Co on ZrN, so the least change is supported only for a change of metal. On TiN and TiC, Ag, Cu, Co and Sn came out 0.5 to 1.2 J/m² too high. Pairs that reacted in the laboratory or were disputed were left out, though some are allowed here, such as Co on TiC. The angle was not scored, and the height is unchecked. Those six are all on the rock salt structure. Two that were found later, Cu on Mo₂C and Ag on Ti₂SnC, were missed by 0.1 and 0.2 J/m². The second was calculated to wet fully, so its value is just twice silver's surface energy. The other structures are unchecked, as are films of Sb, Bi and compounds.", "properties": {"work of adhesion": {"bar": "missed, with an error in a change of 1.30 J/m² where at most 0.45 was allowed, on 4 independent changes where 8 were needed", "least_change_taken_as_resolved": "1.5 J/m²"}}}, "warnings": ["This face's ending names its highest atoms, or an ionic crystal's highest cation, which needn't make up its whole outer plane."], "caution": "Some of these results are doubtful; see the notes after them.", "work_of_adhesion_J_per_m2": 0.86, "work_to_part_J_per_m2": 2.03, "work_to_part_before_sides_relax_J_per_m2": 2.06, "work_to_part_by_PET_MAD_J_per_m2": 1.74, "given_back_as_sides_relax_J_per_m2": {"film": 0.01, "ceramic": 0.01}, "contact_angle_degrees": 0, "metal_surface_energy_J_per_m2": 0.43, "ceramic_surface_energy_mean_of_both_faces_J_per_m2": 2.33, "first_layer_above_highest_ceramic_atom_angstrom": 3.05, "first_layer_to_nearest_ceramic_atom": {"Sr–Al": {"least_angstrom": 7.61, "mean_angstrom": 7.71, "film_atoms": 7, "film_atoms_near_the_least": 7, "near_means_within_angstrom": 0.35}, "Sr–Ti": {"least_angstrom": 3.11, "mean_angstrom": 3.29, "film_atoms": 7, "film_atoms_near_the_least": 7, "near_means_within_angstrom": 0.35}, "Sr–C": {"least_angstrom": 4.22, "mean_angstrom": 4.34, "film_atoms": 7, "film_atoms_near_the_least": 7, "near_means_within_angstrom": 0.35}}, "in_the_top_angstrom_of_a_cell_of_the_bare_face": "1 Ti", "area_angstrom2": 104.7, "film_principal_strains": [-0.0311, -0.0311], "angle_as_laid_between_film_shortest_in_plane_bond_and_face_shortest_repeat_degrees": 5.2, "k_mesh": [3, 3, 1], "crystals": ["Ti₂AlC is indexed in P63/mmc, with a = 3.049 Å, c = 13.687 Å, as DFT relaxed it. It started from the Materials Project's entry mp-12990, which PET-MAD relaxed first."], "structure_relaxed_by_PET_MAD": {"cell_angstrom": [[3.049, -10.563, 0.0], [10.673, -2.641, 0.0], [0.0, 0.0, 36.174]], "elements": ["Al", "Al", "Al", "Al", "Al", "Al", "Al", "Al", "Al", "Al", "Al", "Al", "Al", "Ti", "Ti", "Ti", "Ti", "Ti", "Ti", "Ti", "Ti", "Ti", "Ti", "Ti", "Ti", "Ti", "C", "C", "C", "C", "C", "C", "C", "C", "C", "C", "C", "C", "C", "Ti", "Ti", "Ti", "Ti", "Ti", "Ti", "Ti", "Ti", "Ti", "Ti", "Ti", "Ti", "Ti", "Al", "Al", "Al", "Al", "Al", "Al", "Al", "Al", "Al", "Al", "Al", "Al", "Al", "Ti", "Ti", "Ti", "Ti", "Ti", "Ti", "Ti", "Ti", "Ti", "Ti", "Ti", "Ti", "Ti", "C", "C", "C", "C", "C", "C", "C", "C", "C", "C", "C", "C", "C", "Ti", "Ti", "Ti", "Ti", "Ti", "Ti", "Ti", "Ti", "Ti", "Ti", "Ti", "Ti", "Ti", "Sr", "Sr", "Sr", "Sr", "Sr", "Sr", "Sr", "Sr", "Sr", "Sr", "Sr", "Sr", "Sr", "Sr", "Sr", "Sr", "Sr", "Sr", "Sr", "Sr", "Sr", "Sr", "Sr", "Sr", "Sr", "Sr", "Sr", "Sr"], "positions_angstrom": [[9.148, -8.803, 5.5], [6.098, -8.803, 5.5], [3.049, -8.803, 5.5], [7.623, -6.162, 5.5], [4.574, -6.162, 5.5], [12.197, -8.803, 5.5], [6.098, -3.521, 5.5], [3.049, -3.521, 5.5], [10.673, -6.162, 5.5], [7.623, -11.444, 5.5], [1.524, -0.88, 5.5], [9.148, -3.521, 5.5], [10.673, -11.444, 5.5], [10.672, -9.683, 7.73], [7.623, -9.683, 7.73], [4.574, -9.683, 7.73], [9.148, -7.042, 7.73], [6.098, -7.042, 7.73], [3.049, -7.042, 7.73], [7.623, -4.402, 7.73], [4.574, -4.402, 7.73], [1.524, -4.402, 7.73], [6.098, -1.761, 7.73], [3.049, -1.761, 7.73], [10.672, -4.402, 7.73], [12.197, -12.324, 7.73], [12.197, -10.564, 8.892], [9.148, -10.564, 8.892], [6.098, -10.564, 8.892], [10.673, -7.923, 8.892], [7.623, -7.923, 8.892], [4.574, -7.923, 8.892], [9.148, -5.282, 8.892], [6.098, -5.282, 8.892], [3.049, -5.282, 8.892], [7.623, -2.641, 8.892], [4.574, -2.641, 8.892], [1.524, -2.641, 8.892], [10.673, -2.641, 8.892], [9.148, -8.803, 10.03], [6.099, -8.803, 10.03], [3.049, -8.803, 10.03], [7.624, -6.162, 10.03], [4.574, -6.162, 10.03], [12.198, -8.803, 10.03], [6.099, -3.521, 10.03], [3.049, -3.521, 10.03], [10.673, -6.162, 10.03], [7.624, -11.444, 10.03], [1.525, -0.88, 10.03], [9.148, -3.521, 10.03], [10.673, -11.444, 10.03], [10.652, -9.686, 12.302], [7.631, -9.692, 12.316], [4.585, -9.701, 12.302], [9.15, -7.041, 12.319], [6.122, -7.05, 12.302], [3.049, -7.043, 12.281], [7.624, -4.404, 12.319], [4.583, -4.383, 12.302], [1.52, -4.378, 12.302], [6.087, -1.763, 12.316], [3.052, -1.749, 12.316], [10.67, -4.4, 12.319], [12.179, -12.34, 12.302], [9.147, -8.812, 14.606], [6.12, -8.833, 14.581], [3.043, -8.829, 14.528], [7.636, -6.175, 14.608], [4.596, -6.166, 14.527], [12.187, -8.794, 14.526], [6.1, -3.523, 14.607], [3.062, -3.498, 14.581], [10.677, -6.156, 14.608], [7.625, -11.45, 14.625], [1.531, -0.888, 14.607], [9.139, -3.532, 14.609], [10.645, -11.456, 14.581], [12.183, -10.569, 15.644], [9.149, -10.566, 15.759], [6.098, -10.575, 15.759], [10.685, -7.921, 15.718], [7.626, -7.935, 15.746], [4.582, -7.946, 15.644], [9.152, -5.289, 15.756], [6.105, -5.301, 15.719], [3.063, -5.276, 15.643], [7.622, -2.646, 15.748], [4.582, -2.649, 15.758], [1.532, -2.646, 15.747], [13.713, -13.209, 15.72], [10.726, -9.664, 16.872], [7.614, -9.678, 16.935], [4.527, -9.657, 16.875], [9.164, -7.057, 16.925], [6.05, -7.077, 16.87], [3.049, -7.049, 16.717], [7.611, -4.416, 16.929], [4.57, -4.467, 16.873], [1.576, -4.437, 16.87], [6.113, -1.763, 16.933], [3.048, -1.78, 16.934], [10.674, -4.392, 16.928], [12.198, -12.273, 16.872], [18.51, -16.471, 19.973], [16.162, -13.081, 19.973], [16.791, -20.259, 19.737], [14.359, -16.882, 19.958], [22.701, -16.13, 19.954], [23.325, -23.323, 19.969], [20.933, -19.857, 19.949], [18.753, -18.911, 23.623], [16.356, -15.508, 23.645], [13.966, -12.11, 23.634], [14.63, -19.291, 23.624], [22.897, -18.536, 23.641], [20.5, -15.142, 23.647], [21.16, -22.302, 23.645], [18.983, -21.338, 27.172], [16.587, -17.942, 27.172], [14.191, -14.547, 27.172], [11.795, -11.151, 27.172], [23.121, -20.96, 27.172], [20.725, -17.565, 27.172], [18.329, -14.169, 27.172], [18.547, -16.559, 30.674], [16.151, -13.163, 30.674], [16.805, -20.331, 30.674], [14.409, -16.936, 30.674], [22.686, -16.182, 30.674], [23.339, -23.35, 30.674], [20.943, -19.954, 30.674]]}, "structure_relaxed_by_DFT": {"cell_angstrom": [[3.049, -10.563, 0.0], [10.673, -2.641, 0.0], [0.0, 0.0, 36.174]], "elements": ["Al", "Al", "Al", "Al", "Al", "Al", "Al", "Al", "Al", "Al", "Al", "Al", "Al", "Ti", "Ti", "Ti", "Ti", "Ti", "Ti", "Ti", "Ti", "Ti", "Ti", "Ti", "Ti", "Ti", "C", "C", "C", "C", "C", "C", "C", "C", "C", "C", "C", "C", "C", "Ti", "Ti", "Ti", "Ti", "Ti", "Ti", "Ti", "Ti", "Ti", "Ti", "Ti", "Ti", "Ti", "Al", "Al", "Al", "Al", "Al", "Al", "Al", "Al", "Al", "Al", "Al", "Al", "Al", "Ti", "Ti", "Ti", "Ti", "Ti", "Ti", "Ti", "Ti", "Ti", "Ti", "Ti", "Ti", "Ti", "C", "C", "C", "C", "C", "C", "C", "C", "C", "C", "C", "C", "C", "Ti", "Ti", "Ti", "Ti", "Ti", "Ti", "Ti", "Ti", "Ti", "Ti", "Ti", "Ti", "Ti", "Sr", "Sr", "Sr", "Sr", "Sr", "Sr", "Sr", "Sr", "Sr", "Sr", "Sr", "Sr", "Sr", "Sr", "Sr", "Sr", "Sr", "Sr", "Sr", "Sr", "Sr", "Sr", "Sr", "Sr", "Sr", "Sr", "Sr", "Sr"], "positions_angstrom": [[9.148, -8.803, 5.5], [6.098, -8.803, 5.5], [3.049, -8.803, 5.5], [7.623, -6.162, 5.5], [4.574, -6.162, 5.5], [12.197, -8.803, 5.5], [6.098, -3.521, 5.5], [3.049, -3.521, 5.5], [10.673, -6.162, 5.5], [7.623, -11.444, 5.5], [1.524, -0.88, 5.5], [9.148, -3.521, 5.5], [10.673, -11.444, 5.5], [10.672, -9.683, 7.73], [7.623, -9.683, 7.73], [4.574, -9.683, 7.73], [9.148, -7.042, 7.73], [6.098, -7.042, 7.73], [3.049, -7.042, 7.73], [7.623, -4.402, 7.73], [4.574, -4.402, 7.73], [1.524, -4.402, 7.73], [6.098, -1.761, 7.73], [3.049, -1.761, 7.73], [10.672, -4.402, 7.73], [12.197, -12.324, 7.73], [12.197, -10.564, 8.892], [9.148, -10.564, 8.892], [6.098, -10.564, 8.892], [10.673, -7.923, 8.892], [7.623, -7.923, 8.892], [4.574, -7.923, 8.892], [9.148, -5.282, 8.892], [6.098, -5.282, 8.892], [3.049, -5.282, 8.892], [7.623, -2.641, 8.892], [4.574, -2.641, 8.892], [1.524, -2.641, 8.892], [10.673, -2.641, 8.892], [9.148, -8.803, 10.03], [6.099, -8.803, 10.03], [3.049, -8.803, 10.03], [7.624, -6.162, 10.03], [4.574, -6.162, 10.03], [12.198, -8.803, 10.03], [6.099, -3.521, 10.03], [3.049, -3.521, 10.03], [10.673, -6.162, 10.03], [7.624, -11.444, 10.03], [1.525, -0.88, 10.03], [9.148, -3.521, 10.03], [10.673, -11.444, 10.03], [10.662, -9.687, 12.308], [7.63, -9.692, 12.316], [4.582, -9.69, 12.309], [9.152, -7.045, 12.316], [6.111, -7.05, 12.309], [3.049, -7.044, 12.301], [7.62, -4.404, 12.316], [4.576, -4.392, 12.308], [1.524, -4.388, 12.308], [6.088, -1.763, 12.316], [3.052, -1.75, 12.316], [10.673, -4.397, 12.316], [12.186, -12.332, 12.309], [9.143, -8.807, 14.592], [6.107, -8.814, 14.583], [3.048, -8.813, 14.553], [7.627, -6.166, 14.588], [4.583, -6.16, 14.551], [12.19, -8.798, 14.55], [6.098, -3.517, 14.592], [3.054, -3.508, 14.579], [10.673, -6.157, 14.586], [7.623, -11.444, 14.609], [1.529, -0.882, 14.594], [9.143, -3.524, 14.588], [10.658, -11.447, 14.58], [12.193, -10.564, 15.709], [9.148, -10.562, 15.773], [6.096, -10.565, 15.775], [10.673, -7.918, 15.737], [7.625, -7.923, 15.758], [4.575, -7.927, 15.71], [9.148, -5.282, 15.753], [6.103, -5.286, 15.739], [3.051, -5.28, 15.707], [7.622, -2.644, 15.757], [4.576, -2.643, 15.771], [1.523, -2.64, 15.756], [13.717, -13.207, 15.741], [10.704, -9.668, 16.853], [7.619, -9.674, 16.895], [4.544, -9.664, 16.858], [9.158, -7.042, 16.886], [6.072, -7.053, 16.853], [3.047, -7.042, 16.799], [7.619, -4.411, 16.888], [4.57, -4.438, 16.853], [1.547, -4.419, 16.849], [6.11, -1.762, 16.893], [3.044, -1.774, 16.893], [10.668, -4.397, 16.888], [12.2, -12.297, 16.854], [18.524, -16.484, 19.949], [16.181, -13.104, 19.949], [16.818, -20.276, 19.91], [14.386, -16.897, 19.945], [22.706, -16.141, 19.944], [23.336, -23.334, 19.95], [20.948, -19.885, 19.944], [18.762, -18.92, 23.607], [16.365, -15.52, 23.609], [13.972, -12.123, 23.605], [14.628, -19.297, 23.607], [22.903, -18.54, 23.607], [20.505, -15.15, 23.61], [21.164, -22.312, 23.608], [18.98, -21.322, 27.164], [16.584, -17.926, 27.164], [14.188, -14.531, 27.164], [11.792, -11.136, 27.164], [23.119, -20.944, 27.164], [20.723, -17.549, 27.164], [18.327, -14.154, 27.164], [18.544, -16.543, 30.666], [16.148, -13.148, 30.666], [16.802, -20.316, 30.666], [14.406, -16.92, 30.666], [22.683, -16.166, 30.666], [23.336, -23.334, 30.666], [20.94, -19.938, 30.666]]}, "work_of_adhesion_is_capped": "The calculated work to part is larger than the metal's own work of cohesion, so the work of adhesion is the latter. The work to part is the interface's, and a margin of under about 0.1 J/m² doesn't settle which would break first.", "notes_on_the_results": {"known_limit": "The work to part is the strained film's, while the metal's surface energy is the unstrained one. The contact angle, the cap on the work of adhesion and any interface energy therefore mix the two, and may be biased where the strain changes the film's area by over 5%, as it does in this cell. The size of that bias wasn't calculated. "}, "run_times": ["search of a film's placings with PET-MAD (132 atoms): 99 s on 16 vCPUs (AMD EPYC).", "r²SCAN+rVV10 relaxation of a slab, 5 runs (28 to 132 atoms): 30 to 624 s each on 16 vCPUs (AMD EPYC, Intel Xeon)."]}